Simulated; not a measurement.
{"formula": "CaSiO3", "space_group": "P-1", "property": "point defect", "of": {"defect": "F on O's site", "site": ["O", "2i", 0.2358, 0.6328, 0.5199]}, "method": {"name": "HSE06 supercell at one k-point, with the atoms held where r²SCAN left them after a search in PBEsol, and corrected for its size", "program": "VASP 6.6.1, with our DFT code for the band gap and the permittivities, and pydefect 0.10.1 for the correction", "known_error": "Twenty donors' levels were 0.13 eV from measured ones on average, but the eight deeper than 0.1 eV were 0.3 off and the worst 1.2."}, "notes": ["Only the nearest neighbours are listed, so longer bonds may be left out.", "The remaining notes are on the crystal's structure and ground state.", "The gap in r²SCAN is typically 20 to 30% too narrow, by our tests."], "caution": "Some of these results are doubtful; see the notes after them.", "values": {"host_band_gap_eV": 6.66, "stable_charges": [1, -1], "transition_levels": [{"charges": "+1/-1", "above_valence_band_eV": 4.97, "below_conduction_band_eV": 1.69}]}, "structure": {"cell": {"a": 7.075, "b": 7.32, "c": 7.925, "alpha": 103.42, "beta": 95.33, "gamma": 90.05}, "sites": [["Ca", "2i", 0.0289, 0.2509, 0.0054], ["Ca", "2i", 0.2602, 0.9235, 0.6996], ["Ca", "2i", 0.2633, 0.4293, 0.7039], ["Si", "2i", 0.2302, 0.5462, 0.3152], ["Si", "2i", 0.2308, 0.1119, 0.3149], ["Si", "2i", 0.4434, 0.7763, 0.103], ["O", "2i", 0.0346, 0.5634, 0.1983], ["O", "2i", 0.0357, 0.036, 0.1963], ["O", "2i", 0.2348, 0.1266, 0.5183], ["O", "2i", 0.2358, 0.6328, 0.5199], ["O", "2i", 0.2724, 0.3208, 0.2801], ["O", "2i", 0.2998, 0.731, 0.9288], ["O", "2i", 0.3298, 0.2267, 0.9021], ["O", "2i", 0.4063, 0.6293, 0.2296], ["O", "2i", 0.4075, 0.9877, 0.2273]], "relaxed_in": "r²SCAN", "starting_structure": "a measured one from the Crystallography Open Database"}, "ground_state": {"method": "r²SCAN", "program": "our DFT code", "energy_above_hull_meV_per_atom": 0, "magnetic_order": "none"}, "notes_on_the_results": {"notes": ["Charges from +1 to −1 were calculated, in a supercell of 60 atoms whose images lie 9.5 Å apart. There, at one mean-value k-point, away from Γ, VASP relaxed 13 defect structures with PBEsol, and then, with r²SCAN, the best at each charge that the defect held. A relaxation stops, often at its first step in the second functional, once it is predicted to gain under 4 meV more in the first or 8 meV in the second, and that gain is counted. One that runs out of steps may have up to 50 meV left. The size correction (after Kumagai and Oba) uses a static permittivity of 6.8 to 7.3 by axis. Of three sites it is on the one that is lowest at a charge of +1, by 0.11 and 0.89 eV in PBEsol. Its other charges were started only there, and on another site its levels may differ. Of the nine sites that O has, only three were calculated.", "VASP then ran HSE06 on three of the defect's structures and on the perfect cell, with the atoms held. Those are the states that were stable in r²SCAN or might become so, and the hybrid hasn't tested any other charge. The valence-band top is the perfect cell's highest level, moved by r²SCAN's step from its k-point to the true top, and the gap of 6.7 eV is HSE06's by our DFT code.", "As the Fermi level rises through the gap, the defect's charge goes from +1 to −1. (+1/−1) lies 4.97 eV above the valence-band top and 1.69 eV below the conduction-band bottom. It takes more than one electron at once (negative U), and there the charge 0 lies 0.63 eV higher.", "Counting from the valence-band top, the study from r²SCAN's energies, in the same gap, has (+1/−1) at 4.85 eV.", "At a charge of +1, it has 1 Si at 1.67 Å and 2 Ca at 2.37 to 2.52 Å, where O had 1 Si at 1.60 Å and 2 Ca at 2.27 to 2.31 Å. At a charge of −1, it has 2 Ca at 2.26 to 2.29 Å, 3 O at 2.63 to 2.73 Å and 2 Si at 2.69 to 2.75 Å, where O had 1 Si at 1.60 Å and 2 Ca at 2.27 to 2.31 Å, and lies 1.5 Å off the site.", "HSE06 often makes so wide a gap too narrow, by a few tenths of an eV or, in the widest, by over 2 eV, so levels may lie further from one edge or both than is given, and one just inside the true gap may be missed."]}, "run_times": {"this_property": ["Our DFT code, r²SCAN single point (30 atoms, 24 k-points): 17 s on 4 vCPUs (AMD EPYC).", "Our DFT code, HSE06 single point with band energies (30 atoms, 18 k-points, bands at 1 k-point): 2.3 min on 16 vCPUs (AMD EPYC).", "Our DFT code, r²SCAN single point with band energies (30 atoms, 48 k-points, bands at 4 k-points): 10 s on 16 vCPUs (AMD EPYC).", "Our DFT code, r²SCAN DFPT Γ-point phonons, permittivity and Born charges with their ground state (30 atoms, 24 k-points, further k-points of its own for the field's response): 79 s on 16 vCPUs (Intel Xeon).", "pydefect, finite-size charge corrections, 14 runs: 2 to 4 s each on 4 vCPUs (AMD EPYC), summing to 41 s.", "Its runs, timed or not, include those on the perfect crystal, and the semilocal search for the defect's structures."]}}